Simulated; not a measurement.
{"formula": "Ca5RhPd4", "space_group": "P4/mmm", "property": "Bader charges", "method": {"name": "r²SCAN, with Bader's analysis of the density", "program": "our DFT code", "known_error": "In our tests on over 100 crystals, our DFT code's and VASP's mean charges of an element differed by 0.01 e in the median, and by about 0.3 e at most, in perchlorates, where our DFT code's match a calculation with all the electrons."}, "notes": ["Sites are numbered by element in the order of the structure's list, and are given only where an element's atoms differ by 0.05 e or more.", "A Bader charge is not an oxidation state: in a salt it's usually smaller, and in an alloy it also counts how the atoms share the space.", "Our own script averages the atoms' charges, and gives any maximum of the density on a bond between two like atoms of a non-metal or metalloid to those atoms.", "Electrons between the atoms, as in an electride, count as an atom's unless the density has a maximum there."], "structure": {"cell": {"a": 3.522, "c": 16.951}, "sites": [["Ca", "1a", 0, 0, 0], ["Ca", "2g", 0, 0, 0.2025], ["Ca", "2g", 0, 0, 0.4043], ["Rh", "1d", 0.5, 0.5, 0.5], ["Pd", "2h", 0.5, 0.5, 0.1013], ["Pd", "2h", 0.5, 0.5, 0.3025]], "relaxed_in": "r²SCAN", "starting_structure": "a calculated one from the Alexandria database"}, "values": {"mean_charges_e": {"Ca": 1.32, "Rh": -1.38, "Pd": -1.3}, "charges_of_unlike_sites_e": {"Pd1": -1.33, "Pd2": -1.27}, "mean_basin_volumes_Å3": {"Ca": 13.3, "Rh": 28.3, "Pd": 28.9}}, "ground_state": {"method": "r²SCAN", "program": "our DFT code", "energy_above_hull_meV_per_atom": 40, "magnetic_order": "none"}, "run_times": {"this_property": ["Our DFT code, r²SCAN single point with Bader charges (10 atoms, 392 k-points): 29 s on 4 vCPUs (AMD EPYC)."]}}